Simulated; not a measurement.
{"formula": "Sc6Ni5", "space_group": "Immm", "property": "optical response and colour of a metal", "method": {"name": "r²SCAN", "program": "dft", "known_error": "In our tests on 21 metals, its reflectance near 633 nm missed the measured one by 4 percentage points in the median, but by 19 to 28 in copper, TiN and AuAl₂, and in an earlier test by 38 in VN."}, "notes": ["The spectrum is that of independent particles, without local fields or spin–orbit coupling. The free electrons' damping isn't calculated, but taken as 0.1 eV. The transitions between bands are smeared by 0.1 eV, and their lifetimes, which would smooth peaks and dips, are left out.", "A reflectance is a flat surface's at normal incidence, and the colour is that of its mirror reflection in daylight. They and ε are means over polarisations. The film is free-standing and has that mean ε, and the sunlight is AM1.5G. The sphere is far smaller than the wavelength, and a value for a range is a mean over photon energy. The dip is the lowest clear local minimum from 390 to 750 nm, and its place is only rough.", "The lowest plasmon is taken as the first energy at which ε₁ rises through zero with an ε₂ under 2, or under 5 if that zero is sharp. The strongest peak of energy loss can lie far higher. Over 8 eV ε₁ often grazes zero, so the plasmon can be many eV wide, and another zero could have counted. Its energy hasn't been tested against measurement."], "values": {"unscreened_plasma_energy_of_free_electrons_eV": 3.45, "least_unscreened_plasma_energy_over_polarisations_eV": 2.45, "polarisation_of_plasmon_and_onset": "along b", "lowest_plasmon_eV": 13.24, "interband_onset_eV": null, "reflectance_percent": {"450 nm": 38, "550 nm": 38, "633 nm": 42, "650 nm": 44}, "permittivity_at_633_nm": {"ε1": -0.76, "ε2": 8.6}, "dip_in_reflectance": {"wavelength_nm": 520, "reflectance_percent": 37}, "interband_ε2": {"0.5 eV": 112, "0.75 eV": 54, "1 eV": 29, "1.25 eV": 15, "1.5 eV": 11, "2 eV": 8.5, "3 eV": 12, "5 eV": 9.4}, "plasmonic_quality_−ε1/ε2_at_633_nm": 0.09, "colour_CIELAB": {"L*": 68, "a*": 3, "b*": 0, "C*": 3}, "sunlight_absorbed_by_an_opaque_piece_percent": 42, "daylight_through_a_10_nm_film_percent": 43, "width_of_hyperbolic_range_eV": 0.0, "absorption_of_a_small_sphere_in_water_um2_per_um3": {"400 to 700 nm": 20, "700 to 1350 nm": 8.2}, "mean_interband_ε2_from_800_to_2500_nm": 38}, "structure": {"cell": {"a": 4.388, "b": 6.329, "c": 13.263}, "sites": [["Sc", "4g", 0, 0.2523, 0], ["Sc", "8l", 0, 0.2463, 0.3356], ["Ni", "2b", 0, 0.5, 0.5], ["Ni", "4i", 0, 0, 0.1655], ["Ni", "4j", 0.5, 0, 0.3221]], "relaxed_in": "r²SCAN", "starting_structure": "a calculated one from the Alexandria database"}, "ground_state": {"method": "r²SCAN", "program": "dft", "energy_above_hull_meV_per_atom": 31, "magnetic_order": "none"}, "notes_on_the_results": {"notes": ["The free electrons' plasma energy is 3.45 eV (3.4 along a, 4.3 along b and 2.5 along c). The plasmon is given for light polarised along b, where the crystal conducts best. That polarisation's ε₁ first rises through zero at 1.99 eV, but with an ε₂ of 7.5 that is too damped to count as a plasmon. The lowest zero that is sharp, or has little loss, is the plasmon at 13.24 eV.", "Up to 8 eV, the mean ε₂ of the transitions between bands has local peaks of 13 at 4.0 eV and 3.8 at 7.0 eV. For light polarised along b, the ε₂ of the transitions between bands is already over 1 at 0.3 eV, the lowest energy that is looked at, so no onset is given. A clear window, in which it stays under 1 just above the plasmon, is looked for only where the plasmon lies under 5 eV.", "At 633 nm, depending on the polarisation, it reflects 42% along a, 39% along b and 44% along c, a contrast of 5 points.", "Between 0.5 and 5 eV, a small sphere of it in water absorbs with its most prominent peak at 1.88 eV, where its cross-section for each volume is 23 μm² per μm³ and ε is −2.1 + 7.4i. By 5 eV that cross-section has risen further, to 57. The sphere's plasmon needs ε₁ near −3.5 and a small ε₂.", "From 3.94 eV to 4.12 eV, ε₁ is negative for one polarisation and positive for another, and that is the widest of several such stretches. But to count as hyperbolic it has to be larger in size than ε₂ in both, and no such range is 0.05 eV wide. Within that stretch it comes nearest at 4.07 eV, where ε is −0.76 + 12i along a, 0.85 + 14i along b and −0.45 + 13i along c."]}, "run_times": {"this_property": ["r²SCAN single point with independent-particle optics (11 atoms, 320 k-points, 160-point k-mesh for the optics, 191 bands, k·p interpolation between the k-points): 2.9 min on 4 vCPUs (AMD EPYC)."]}}